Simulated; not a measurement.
{"formula": "AgSbBr4", "space_group": "C2/c", "property": "electric field gradients and quadrupole couplings", "method": {"name": "r²SCAN+rVV10", "program": "dft", "known_error": "In our tests on 74 crystals, 83 quadrupole couplings of various elements lay typically 10% from the measured ones, and within 25% four times in five, though small ones can be far off."}, "notes": ["The gradients are for atoms at rest. Vzz is the tensor's principal value of largest size. A coupling is the size of eQVzz/h, for the isotope's tabulated quadrupole moment Q (Stone, IAEA, INDC(NDS)-0833, 2021). A site's number counts its element's sites in the structure's order.", "Spin–orbit coupling is left out, which can move the gradients at and beside Sb. In our tests it moved some heavy elements' by next to nothing, and Bi's in Bi₂Se₃ by over half.", "The remaining notes are on the crystal's structure and ground state.", "r²SCAN+rVV10 puts Cu's and Ag's filled d levels too high, so such a compound's gap is typically 1 to 2 eV too narrow, and can close.", "With spin–orbit coupling a gap in r²SCAN+rVV10 is usually too narrow, so it needn't be nearer the real one than the gap without."], "caution": "Some of these results are doubtful; see the notes after them.", "values": {"sites": {"Ag": {"Vzz_1e21_V_per_m2": 4.15, "asymmetry": 0.28}, "Sb": {"Vzz_1e21_V_per_m2": -8.16, "asymmetry": 0.82, "isotope": "121Sb", "quadrupole_coupling_size_MHz": 107, "highest_NQR_line_MHz": 29.2}, "Br1": {"Vzz_1e21_V_per_m2": 21.5, "asymmetry": 0.24, "Vzz_axis": "along its bonds to Ag and Sb", "isotope": "79Br", "quadrupole_coupling_size_MHz": 160, "highest_NQR_line_MHz": 80.9}, "Br2": {"Vzz_1e21_V_per_m2": 35.0, "asymmetry": 0.49, "Vzz_axis": "towards a neighbouring Sb", "isotope": "79Br", "quadrupole_coupling_size_MHz": 261, "highest_NQR_line_MHz": 136}}}, "structure": {"cell": {"a": 8.068, "b": 15.733, "c": 6.992, "beta": 125.28}, "sites": [["Ag", "4e", 0, 0.1716, 0.25], ["Sb", "4e", 0, 0.6687, 0.25], ["Br", "8f", 0.231, 0.3143, 0.2455], ["Br", "8f", 0.2473, 0.4432, 0.7701]], "relaxed_in": "r²SCAN+rVV10", "starting_structure": "a calculated one from the Alexandria database"}, "ground_state": {"method": "r²SCAN+rVV10", "program": "dft", "energy_above_hull_meV_per_atom": 15, "magnetic_order": "none"}, "notes_on_the_results": {"notes": ["By Löwdin's projections, Br1's p orbital along the axis of Vzz holds 1.67 electrons, and the two across it 1.87 each on average; Br2's p orbital along the axis of Vzz holds 1.53 electrons, and the two across it 1.90 each on average. These counts move charge from anions to cations, so they compare only between sites with like neighbours, and to about 0.03 electron. In our tests such counts followed large changes of a gradient, but not always those of about 10%.", "Where the asymmetry is near 1, Vzz's sign and axis say little."]}, "run_times": {"this_property": ["r²SCAN+rVV10 single point with electric field gradients (12 atoms, 120 k-points): 16 s on 16 vCPUs (Intel Xeon).", "r²SCAN+rVV10 single point (12 atoms, 120 k-points): 12 s on 16 vCPUs (AMD EPYC).", "Together these used 7.5 vCPU-minutes."]}}